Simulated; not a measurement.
{"formula": "Ba3NiIr2O9", "space_group": "P6_3/mmc", "property": "surface energy and work function", "of": {"face": "(0 0 0 1)", "terminations": ["Ni, with BaO3 at 1.18 Å beneath it as cut", "BaO3, with Ir at 1.04 Å beneath it as cut"]}, "method": {"name": "r²SCAN on a slab", "program": "dft", "known_error": "In our r²SCAN tests on four faces of Fe and Ni, work functions were 0.25 to 1.0 eV too low, and Fe's mean surface energy matched measurement; other magnets' are untested."}, "notes": ["The slab was started in the crystal's magnetic order, and no other was tried at the face.", "The surface stress is rough: in our test on one face of a metal, it went from 0.8 to 1.9 N/m with the mesh and the thickness.", "The moments are sizes, for each element's outermost atoms, however deep those lie. Each is within a sphere whose radius is about 0.4 of its atom's shortest bond, so a change in that bond at the face changes the value by that alone.", "The cut breaks 20.9 Ba–O (2.88 Å) and 10.5 Ni–O (2.05 Å) bonds per nm², for the two new faces together.", "The slab's two sides differ, so its energy and stress are their means, and any pair of numbers is in the order of the terminations.", "The slab's atoms weren't shaken in DFT, so any distortion that orders the orbitals at the face may have been missed. In our tests with a U on six faces whose ions have a choice of orbitals, shaking lowered two surface energies, by 12 and 23%.", "The slab is bare and stoichiometric. A learned potential (PET-OMat) chose its cut and starting positions, from which r²SCAN relaxed it, with its middle held. A reconstruction may have been missed, and no other thickness was tried.", "The values leave out spin–orbit coupling.", "The remaining notes are on the crystal's structure and ground state.", "Without a U, r²SCAN can turn an insulating oxide or halide with moments into a metal.", "The magnetic orders were compared without spin–orbit coupling, which is strong on Ir, and can change which is lowest.", "r²SCAN can give a metal moments that are too large, or that the real one lacks, and can choose the wrong order."], "caution": "Some of these results are doubtful; see the notes after them.", "structure": {"cell": {"a": 5.751, "c": 14.201}, "sites": [["Ba", "2b", 0, 0, 0.25], ["Ba", "4f", "1/3", "2/3", 0.0855], ["Ni", "2a", 0, 0, 0], ["Ir", "4f", "1/3", "2/3", 0.6563], ["O", "6h", 0.5133, 0.0266, 0.25], ["O", "12k", 0.1697, 0.3394, 0.582]], "relaxed_in": "r²SCAN", "starting_structure": "a calculated one from the Materials Project", "slab": {"atoms": 30, "thickness_A": 14.2, "surface_cell": {"a": 5.75, "b": 5.75, "gamma": 120.0}}}, "values": {"mean_surface_energy_J_per_m2": 0.85, "work_function_eV": [4.17, 3.93], "mean_tensile_surface_stress_averaged_over_directions_N_per_m": -0.8, "outer_atoms_move_out_from_slab_middle_A": [{"Ni": -0.72}, {"Ba": -0.07, "O": -0.07}], "moment_within_spheres_of_topmost_atoms_μB": [{"Ni": 1.42, "Ir": 0.54}, {"Ni": 1.72, "Ir": 0.97}], "their_moment_within_spheres_in_the_crystal_μB": [{"Ni": 1.73, "Ir": 0.82}, {"Ni": 1.73, "Ir": 0.82}]}, "ground_state": {"method": "r²SCAN", "program": "dft", "energy_above_hull_meV_per_atom": 16, "magnetic_order": "ferromagnetic"}, "notes_on_the_results": {"notes": ["In r²SCAN+U (U = 2.4 eV on Ni) the crystal is a metal. Here it's relaxed and cut without the U, which our slabs keep only for closed shells, or for magnets with a clear gap. The slab's d or f electrons may still have settled in other orbitals than the crystal's, which isn't checked directly.", "Another cut of this face gives 0.88 J/m².", "The remaining notes are on the crystal's structure and ground state.", "The Ir ions lie on a symmetry axis and, by a rough count from the net moment, may have their d level partly filled. Uniform strains that split it led to no clearly lower state, but no run started from a Jahn–Teller distortion that alternates from ion to ion. So r²SCAN could have missed a gap that needs such a distortion, or an order of the orbitals or charges.", "Spin–orbit coupling takes the ground state's density of states at the Fermi level from 0.48 to 0.29 per eV per atom."]}, "run_times": {"this_property": ["The learned potential PET-OMat, first guess at the structure, which DFT may not use (30 atoms): 10 s on 4 vCPUs (AMD EPYC).", "The learned potential PET-OMat, screening and relaxations of candidate slabs, 4 runs: from 1.7 min (at most 96 atoms, 1 face) to 4.5 min (at most 154 atoms, 6 faces) on 16 vCPUs, summing to 12 min.", "r²SCAN relaxation in a fixed cell, 5 runs (spin-polarised, cell with vacuum): from 52 s (30 atoms, 49 k-points, 7 steps) to 24 min (90 atoms, 21 k-points, 14 steps) on 16 vCPUs (AMD EPYC), summing to 53 min.", "r²SCAN single point, 9 runs (spin-polarised): from 45 s (30 atoms, 500 k-points) to 16 min (90 atoms, 40 k-points, cell with vacuum) on 16 vCPUs (AMD EPYC), summing to 53 min.", "Together these used 32 vCPU-hours.", "These runs were for 5 cuts of its faces together."]}}